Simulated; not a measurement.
{"material": "amorphous SiO₂/largely crystalline HfO₂ with an oxide layer of 50% In and 50% Mo", "family": "dipole layers between amorphous silica and largely crystalline hafnia", "design": {"dopant": "Mo", "codopant": "In", "share": 50}, "added_cations_1e14_per_cm2": {"In": 3.63, "Mo": 3.63}, "method": "Learned potentials made this structure. NEP89 quenched the two films, and PET-MAD relaxed them, and then, with every mass set to 25 u, melted the middle of the stack at 5000 K, held it at 3200 K for 4.5 ps, cooled it to 1400 K in 9 ps and then to 100 K, and relaxed it. r²SCAN at 500 eV (PAW, Γ point, dipole correction) then relaxed it for up to 12 steps, towards 0.12 eV/Å. Atoms tagged 0 stayed where the potentials put them, and those tagged 2 moved as one body. The undoped stacks' and crystalline oxides' values were calculated beforehand in the DFT code, with the same PAW files. A threshold shift is the vacuum step of a blank, which is the same stack with a layer of HfO₂, less this stack's.", "check_against_measurements": "This method missed its check: for six elements, differences between mean shifts were 0.32 V off, where 0.25 was allowed and predicting no change gives 0.44. That supports a large change's direction, and not its size. The other quantities are unchecked. No measured shift was compared for In. No measured shift was compared for Mo.", "limits": "There is no silicon channel, gate metal or fixed charge, and the layer was put at the interface by hand. The potentials have no explicit long-range electrostatics. PET-MAD's energies favour large dipoles more than r²SCAN's do, so it probably exaggerates differences between layers. The slab's free faces can set its gap. The melt's height is fixed by an assumed volume for each oxide, which the added thickness mostly repeats.", "note": "This is one small glass. Its step scatters from glass to glass by 0.6 to 1.2 V, depending on the layer, so only the mean of many is a prediction. A state's shares are as the DFT code divides it among the atoms, and another division would give other shares.", "zero_of_the_shifts": "The blank only adds HfO₂ to HfO₂, which should shift nothing, yet its vacuum step lies 0.26 ± 0.05 V from that of the stack with no layer, for an unknown cause. So the zero of these shifts is unsure by about that much, and those from the blank were mostly more negative than the measured ones. This layer's mean shift is negative from the blank and positive from the stack with no layer, so the calculation doesn't show which way it moves a threshold.", "threshold_shift_of_all_cells_V": {"mean": -0.236, "standard_error": 0.079, "cells": 126, "mean_from_the_stack_with_no_layer": 0.022}, "r2SCAN": {"vacuum_step_hafnia_less_silica_eV": -1.974, "slab_gap_eV": 2.591, "highest_filled_state_shares": {"O": 0.96, "Si": 0.04, "Hf": 0.0, "Mo": 0.0, "In": 0.0}, "lowest_empty_state_shares": {"O": 0.41, "Si": 0.0, "Hf": 0.04, "Mo": 0.53, "In": 0.03}, "threshold_shift_V": 0.3, "largest_force_left_eV_per_angstrom": 0.101, "dopants": {"In": {"effective_coordination_number": 4.96, "oxygen_bond_angstrom": 2.111, "share_of_its_oxygens_on_Si": 0.06, "share_of_its_oxygens_on_Hf": 0.76}, "Mo": {"effective_coordination_number": 4.16, "oxygen_bond_angstrom": 1.789, "share_of_its_oxygens_on_Si": 0.28, "share_of_its_oxygens_on_Hf": 0.44}}, "Si_O_Si_bridges": 44, "oxygens_on_one_Si": 10, "O_O_bonds": 0}, "structure_from_the_learned_potentials": {"cell_angstrom": [10.5, 10.5, 30.0], "elements": "O O O Si O O O Si Si Si O O O O Si O O O O O O O O O O Si Si O O O Si Si O Si O O Si O O O Si Si Si O Si O O Si O O O O O O O O Si O Si O O Si Si O Si O Si Si O Si O O O Hf O O Hf O O Hf O O O Hf O O Hf Hf Hf O O Hf Hf O O O Hf Hf O O O O O O O Hf O Hf Hf Hf O O O O O O O Hf O O Hf O O Hf O Hf O O O Hf Hf O Hf O O O O O O O O Hf Hf O O O O O O O O Mo O O O O In Mo O In Mo Mo O O O O O In O In", "tags": "10011101101011011000001010011010111000100000101001110010001011000011011122122111111212222111221121222212211112121222111122112111111121211222212111111111111111111111111111", "positions_angstrom": [[1.689, 4.688, 15.103], [8.244, 7.063, 5.382], [1.873, 1.411, 7.201], [2.113, 6.239, 14.803], [2.506, 6.476, 13.21], [2.269, 6.413, 10.474], [1.326, 9.439, 7.47], [6.468, 6.418, 10.771], [9.882, 2.654, 9.867], [7.905, 9.722, 8.678], [5.828, 4.041, 13.361], [9.821, 8.393, 6.66], [7.7, 6.605, 11.876], [1.105, 4.529, 12.158], [4.308, 3.884, 6.59], [2.901, 1.636, 11.393], [5.257, 3.315, 10.663], [9.495, 9.501, 9.007], [7.973, 9.884, 5.467], [5.726, 4.216, 5.867], [7.394, 2.097, 5.734], [3.8, 10.243, 7.696], [7.333, 0.986, 12.913], [7.485, 3.846, 7.784], [7.236, 5.791, 9.499], [7.238, 3.66, 6.171], [0.405, 1.994, 6.951], [0.694, 2.536, 10.767], [5.267, 5.647, 11.513], [1.698, 5.361, 7.937], [0.864, 0.465, 13.299], [2.68, 9.256, 8.318], [2.718, 3.925, 10.146], [2.929, 0.053, 11.186], [8.745, 1.766, 10.658], [7.784, 0.582, 7.797], [1.443, 4.853, 6.407], [3.001, 4.612, 5.896], [2.297, 2.122, 16.019], [8.394, 4.509, 5.392], [8.338, 4.94, 8.642], [3.43, 1.327, 7.591], [1.965, 6.646, 8.876], [0.536, 7.417, 8.933], [5.902, 9.293, 11.014], [4.382, 4.26, 8.194], [9.326, 4.195, 9.688], [0.031, 8.687, 8.063], [7.431, 8.528, 7.639], [2.355, 9.806, 9.841], [4.491, 10.057, 11.198], [5.768, 7.807, 10.387], [0.649, 3.451, 6.314], [0.347, 5.81, 5.603], [6.992, 9.947, 9.991], [4.195, 2.248, 6.503], [9.213, 5.822, 5.918], [9.158, 5.789, 7.545], [4.87, 4.147, 12.015], [9.852, 1.128, 6.07], [1.982, 10.088, 12.476], [2.118, 3.118, 11.475], [8.248, 0.815, 6.243], [3.086, 7.684, 8.258], [8.273, 8.459, 6.224], [10.147, 2.132, 8.346], [1.616, 6.081, 11.912], [4.088, 3.387, 9.522], [3.798, 1.894, 9.063], [8.756, 1.51, 12.278], [8.862, 8.236, 13.862], [6.474, 9.141, 12.529], [9.413, 1.016, 22.342], [5.489, 9.853, 23.043], [5.378, 2.661, 20.497], [4.215, 2.71, 24.24], [5.688, 6.173, 22.73], [1.954, 7.477, 20.585], [9.74, 7.942, 21.832], [4.221, 4.332, 20.035], [6.284, 8.526, 17.56], [10.207, 5.812, 20.587], [5.415, 8.891, 14.876], [3.109, 7.736, 23.987], [5.559, 9.09, 20.82], [1.321, 4.386, 22.547], [5.582, 2.64, 22.7], [8.043, 0.973, 23.878], [0.651, 6.382, 22.53], [0.906, 7.268, 15.104], [9.378, 5.487, 14.002], [7.91, 9.918, 17.473], [2.869, 4.389, 23.85], [3.67, 9.69, 24.435], [9.11, 3.913, 21.985], [7.518, 6.772, 21.735], [0.25, 2.584, 22.807], [3.612, 8.766, 20.422], [6.288, 8.121, 23.532], [7.137, 5.961, 24.228], [4.075, 4.293, 22.204], [6.603, 4.359, 22.323], [9.391, 9.023, 16.61], [9.003, 9.494, 23.84], [1.414, 8.331, 23.077], [9.889, 7.828, 19.689], [3.078, 0.06, 19.918], [0.121, 3.692, 13.992], [0.484, 4.005, 19.658], [8.264, 7.595, 23.402], [1.026, 2.569, 18.25], [9.411, 2.643, 24.36], [3.045, 9.122, 16.206], [1.738, 2.719, 24.412], [1.839, 6.144, 24.291], [1.393, 0.727, 22.872], [7.287, 0.046, 15.473], [8.024, 5.094, 20.554], [7.298, 3.8, 15.689], [2.295, 4.909, 20.218], [0.0, 9.823, 22.279], [4.142, 7.763, 22.329], [1.212, 2.074, 13.426], [2.583, 3.791, 17.108], [6.426, 0.03, 24.618], [1.371, 0.823, 19.43], [5.719, 5.757, 20.335], [4.841, 0.979, 17.249], [0.737, 7.701, 18.157], [2.288, 6.478, 18.813], [0.815, 8.79, 16.365], [8.939, 1.175, 17.479], [8.175, 4.287, 23.725], [9.1, 2.898, 13.015], [6.706, 0.912, 22.314], [3.849, 7.879, 18.653], [0.282, 9.832, 20.301], [6.936, 2.726, 24.208], [9.567, 6.019, 23.738], [4.092, 0.914, 22.364], [4.294, 6.001, 24.249], [4.667, 7.909, 16.438], [2.968, 1.109, 24.011], [1.153, 10.437, 17.656], [3.803, 5.236, 18.191], [6.658, 0.607, 19.042], [8.964, 3.891, 19.164], [9.953, 3.167, 15.804], [6.427, 3.179, 18.068], [8.247, 6.558, 19.188], [3.31, 6.51, 15.85], [5.475, 1.836, 18.691], [3.398, 3.781, 12.52], [0.215, 7.001, 11.995], [3.638, 2.781, 18.696], [5.892, 6.198, 15.571], [3.476, 0.541, 15.719], [6.298, 10.319, 14.026], [4.865, 0.868, 14.164], [0.314, 1.397, 16.426], [5.809, 4.503, 15.142], [9.152, 6.878, 12.956], [1.138, 5.021, 17.925], [8.404, 9.076, 19.273], [9.879, 0.362, 12.65], [4.444, 3.764, 15.932], [0.777, 2.341, 20.766], [8.46, 3.159, 17.302], [0.854, 10.422, 14.872], [6.593, 7.82, 19.548]]}, "structure_after_r2SCAN": {"cell_angstrom": [10.5, 10.5, 30.0], "elements": "O O O Si O O O Si Si Si O O O O Si O O O O O O O O O O Si Si O O O Si Si O Si O O Si O O O Si Si Si O Si O O Si O O O O O O O O Si O Si O O Si Si O Si O Si Si O Si O O O Hf O O Hf O O Hf O O O Hf O O Hf Hf Hf O O Hf Hf O O O Hf Hf O O O O O O O Hf O Hf Hf Hf O O O O O O O Hf O O Hf O O Hf O Hf O O O Hf Hf O Hf O O O O O O O O Hf Hf O O O O O O O O Mo O O O O In Mo O In Mo Mo O O O O O In O In", "tags": "10011101101011011000001010011010111000100000101001110010001011000011011122122111111212222111221121222212211112121222111122112111111121211222212111111111111111111111111111", "positions_angstrom": [[1.822, 4.708, 15.026], [8.244, 7.063, 5.382], [1.873, 1.411, 7.201], [2.23, 6.262, 14.78], [2.711, 6.492, 13.206], [2.354, 6.433, 10.455], [1.326, 9.439, 7.47], [6.56, 6.396, 10.816], [9.954, 2.7, 9.849], [7.905, 9.722, 8.678], [6.073, 3.832, 13.269], [9.821, 8.393, 6.66], [7.862, 6.629, 11.839], [1.24, 4.59, 12.186], [4.308, 3.884, 6.59], [3.0, 1.613, 11.351], [5.351, 3.288, 10.607], [9.495, 9.501, 9.007], [7.973, 9.884, 5.467], [5.726, 4.216, 5.867], [7.394, 2.097, 5.734], [3.8, 10.243, 7.696], [7.466, 1.033, 12.845], [7.485, 3.846, 7.784], [7.25, 5.787, 9.501], [7.238, 3.66, 6.171], [0.405, 1.994, 6.951], [0.771, 2.61, 10.739], [5.424, 5.586, 11.616], [1.698, 5.361, 7.937], [1.011, 0.554, 13.196], [2.68, 9.256, 8.318], [2.821, 3.937, 10.251], [3.014, 0.04, 11.144], [8.827, 1.791, 10.624], [7.784, 0.582, 7.797], [1.443, 4.853, 6.407], [3.001, 4.612, 5.896], [2.467, 2.186, 15.804], [8.394, 4.509, 5.392], [8.338, 4.94, 8.642], [3.43, 1.327, 7.591], [1.965, 6.646, 8.876], [0.536, 7.417, 8.933], [5.962, 9.266, 11.017], [4.382, 4.26, 8.194], [9.359, 4.224, 9.678], [0.031, 8.687, 8.063], [7.431, 8.528, 7.639], [2.378, 9.802, 9.836], [4.55, 10.009, 11.188], [5.814, 7.764, 10.451], [0.649, 3.451, 6.314], [0.347, 5.81, 5.603], [7.002, 9.942, 9.981], [4.195, 2.248, 6.503], [9.213, 5.822, 5.918], [9.158, 5.789, 7.545], [5.005, 4.052, 12.0], [9.852, 1.128, 6.07], [2.075, 10.089, 12.43], [2.199, 3.075, 11.568], [8.248, 0.815, 6.243], [3.086, 7.684, 8.258], [8.273, 8.459, 6.224], [10.147, 2.132, 8.346], [1.772, 6.122, 11.92], [4.124, 3.38, 9.524], [3.798, 1.894, 9.063], [8.873, 1.564, 12.227], [8.945, 8.297, 13.83], [6.623, 9.171, 12.491], [9.842, 1.018, 22.126], [5.918, 9.854, 22.827], [5.677, 2.598, 20.296], [4.644, 2.712, 24.024], [6.118, 6.175, 22.514], [2.368, 7.474, 20.357], [10.163, 7.958, 21.616], [4.571, 4.288, 19.828], [6.603, 8.422, 17.318], [10.575, 5.828, 20.384], [5.626, 8.947, 14.791], [3.538, 7.737, 23.771], [5.954, 9.04, 20.599], [1.75, 4.388, 22.331], [6.012, 2.641, 22.484], [8.472, 0.975, 23.662], [1.08, 6.384, 22.314], [0.999, 7.294, 14.948], [9.496, 5.533, 13.97], [8.164, 9.914, 17.309], [3.298, 4.39, 23.634], [4.099, 9.692, 24.219], [9.55, 3.916, 21.773], [7.939, 6.779, 21.524], [0.679, 2.586, 22.591], [4.008, 8.779, 20.207], [6.717, 8.123, 23.316], [7.566, 5.962, 24.012], [4.504, 4.295, 21.988], [7.032, 4.36, 22.107], [9.707, 9.144, 16.439], [9.432, 9.496, 23.624], [1.843, 8.332, 22.861], [10.25, 7.836, 19.492], [3.643, 0.117, 19.641], [0.206, 3.775, 13.929], [0.821, 4.02, 19.492], [8.693, 7.596, 23.186], [1.269, 2.586, 18.067], [9.84, 2.644, 24.144], [3.27, 9.096, 15.93], [2.167, 2.72, 24.196], [2.268, 6.146, 24.075], [1.822, 0.729, 22.656], [7.441, 0.148, 15.42], [8.402, 5.096, 20.352], [7.529, 4.203, 15.72], [2.656, 4.922, 20.007], [0.429, 9.825, 22.063], [4.571, 7.765, 22.113], [1.38, 2.185, 13.21], [2.833, 3.783, 16.92], [6.855, 0.032, 24.402], [1.888, 0.9, 19.222], [6.136, 5.708, 20.11], [4.895, 0.843, 17.104], [1.082, 7.719, 17.967], [2.667, 6.473, 18.565], [1.104, 8.806, 16.222], [9.143, 1.178, 17.401], [8.604, 4.288, 23.509], [9.21, 2.954, 12.962], [7.135, 0.913, 22.098], [4.21, 7.909, 18.43], [0.796, 9.886, 20.1], [7.365, 2.727, 23.992], [9.996, 6.021, 23.522], [4.521, 0.915, 22.148], [4.723, 6.003, 24.033], [4.879, 7.897, 16.286], [3.397, 1.111, 23.795], [1.557, 10.491, 17.473], [4.192, 5.194, 18.016], [6.826, 0.431, 18.819], [9.27, 3.86, 19.002], [10.078, 3.14, 15.698], [6.562, 2.944, 17.829], [8.636, 6.542, 18.969], [3.275, 6.542, 16.011], [5.604, 1.637, 18.536], [3.558, 3.709, 12.583], [0.388, 7.07, 12.02], [3.794, 2.722, 18.575], [5.762, 6.261, 15.123], [3.56, 0.55, 15.497], [6.453, 10.379, 13.96], [5.009, 0.907, 14.028], [0.491, 1.409, 16.357], [6.001, 4.53, 14.96], [9.302, 6.934, 12.925], [1.442, 5.033, 17.776], [8.758, 9.061, 19.097], [10.008, 0.435, 12.614], [4.685, 3.741, 15.776], [1.236, 2.355, 20.571], [8.59, 3.141, 17.193], [1.077, 10.537, 14.762], [6.948, 7.756, 19.31]]}, "run_times": ["melt and quench of 2 cells with the learned potential PET-MAD, 64 runs (170 atoms): 1,964 to 9,350 s each on 4 vCPUs (AMD EPYC, Intel Xeon).", "r²SCAN relaxation, 128 runs (170 atoms): 116 to 1,309 s each on 16 vCPUs (AMD EPYC, Intel Xeon).", "HSE06 single point, 4 runs (170 atoms): 805 to 995 s each on 16 vCPUs (Intel Xeon)."]}